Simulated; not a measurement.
{"formula": "Zr2AuZn2", "space_group": "C2/m", "property": "plasma frequency and Fermi velocity", "method": {"name": "r²SCAN", "program": "The DFT code and BoltzTraP2 26.3.1", "known_error": "In our tests on 28 metals, its plasma frequencies missed the measured ones by 13% in the median and were mostly too high, most of all in the magnets Fe and FeSn, at 1.7 and 2.6 times the measured."}, "notes": ["BoltzTraP2 interpolated the bands from 2482 irreducible k-points. The sums over the Fermi surface are at 300 K, without spin–orbit coupling. The plasma frequency is Drude's, unscreened. All electrons are taken to have one mean free path λ, which isn't calculated. Correlations that make electrons heavier are left out."], "structure": {"cell": {"a": 10.119, "b": 4.408, "c": 8.896, "beta": 112.39}, "sites": [["Zr", "4i", 0.0225, 0, 0.3312], ["Zr", "4i", 0.1736, 0, 0.0835], ["Au", "4i", 0.2679, 0, 0.6743], ["Zn", "4i", 0.3684, 0, 0.4279], ["Zn", "4i", 0.4693, 0, 0.1229]], "relaxed_in": "r²SCAN", "starting_structure": "a calculated one from the Alexandria database"}, "values": {"plasma_frequency_eV": 3.11, "rms_fermi_velocity_1e5_m_per_s": 3.0, "resistivity_times_mean_free_path_1e-16_ohm_m2": 16.3, "lowest_plasma_frequency_eV": 2.6, "highest_plasma_frequency_eV": 3.61, "resistivity_times_mean_free_path_along_best_axis_1e-16_ohm_m2": 12.5, "resistivity_times_mean_free_path_along_worst_axis_1e-16_ohm_m2": 23.0}, "ground_state": {"method": "r²SCAN", "program": "dft", "energy_above_hull_meV_per_atom": 93, "magnetic_order": "none"}, "notes_on_the_results": {"notes": ["The plasma frequency is 3.61 eV at 5° from [10−1], 3.06 at 13° from [101] and 2.60 along b, with a root mean square of 3.11. On their own k-mesh, these sums have 0.76 states per eV and atom at the Fermi level.", "The resistivity times λ is 12.5 × 10⁻¹⁶ Ω m² along [10−1], 16.6 at 8° from [101] and 23.0 along b, with a harmonic mean of 16.3."]}, "run_times": {"this_property": ["r²SCAN single point with band energies, 8 runs (10 atoms, 240 k-points): from 17 s (bands at 326 k-points) to 53 s (bands at 1,241 k-points) on 16 vCPUs, summing to 4.3 min.", "BoltzTraP2, band interpolation and Boltzmann transport, 4 runs (10 atoms, 8 bands): from 4 s (134 irreducible k-points) to 32 s (2,482 irreducible k-points) on 4 vCPUs (AMD EPYC), summing to 48 s.", "Together these used 73 vCPU-minutes."]}}